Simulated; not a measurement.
{"formula": "MgAu2F8", "space_group": "I-4", "property": "orbital make-up of the electronic states", "method": {"name": "r²SCAN, with Löwdin's projections of the states", "program": "our DFT code", "known_error": "In our tests on 61 crystals, our DFT code and VASP agreed within 0.05 eV on a centre and 1 point on a share nine times in ten, but another choice of orbitals often changes a share by 10 to 60% of itself, and typically moves a centre by 0.1 eV, or by 0.3 for an early metal's d and 0.7 for a metal's p."}, "notes": ["Our DFT code projects the states on free atoms' orbitals, made orthogonal by Löwdin's method, and our own script averages over energy, so counts and shares are approximate.", "A shell's centre is the mean energy of the middle 80% of its filled states, over all its element's atoms, and its marks are the means around their 10% and 90% points. Its count includes its share of the bonds, so a formally empty shell has one too.", "What a shell has below the lowest energy that is counted, as in the 2s bands of N, O and F, is left out, so its count can be short.", "Energies are from the valence-band top, and states are counted down to −12 eV. A shell may have gaps between its marks, so its centre is a mean and needn't be a level. Weight in a distant band can pull a mark far out, and the centre too.", "The shares of the highest filled and the lowest empty state are means over any states that are degenerate with them. Those within 0.3 eV can differ, since a flatter band nearby can outweigh that state.", "The rest of the states lies in shells that aren't named, such as most elements' outer s, or in no orbital, as between the atoms. Most metals' empty p shells aren't projected on, so their neighbours' counts and shares take in part of that weight.", "These states are calculated without spin–orbit coupling, which would split Au 5d.", "The remaining notes are on the crystal's structure and ground state.", "In our tests on compounds of Rh, Ir, Pd, Pt or Au with oxygen or a halogen, the gap in r²SCAN was typically 30 to 50% narrower than HSE06's, which may itself be too wide.", "With spin–orbit coupling a gap in r²SCAN is usually too narrow, so it needn't be nearer the real one than the gap without."], "values": {"filled_shells": {"Au 5d": {"electrons_per_atom": 8.6, "centre_eV": -2.74, "lower_mark_eV": -5.9, "upper_mark_eV": -0.3}, "F 2p": {"electrons_per_atom": 5.6, "centre_eV": -2.8, "lower_mark_eV": -5.6, "upper_mark_eV": -0.5}}, "shares_within_0.3_eV_of_the_valence_band_top_percent": {"F 2p": 61, "Au 5d": 38, "the rest": 1}, "shares_within_0.3_eV_of_the_conduction_band_bottom_percent": {"Au 5d": 51, "F 2p": 44, "the rest": 5}, "shares_of_the_highest_filled_state_percent": {"F 2p": 63, "Au 5d": 36, "the rest": 1}, "shares_of_the_lowest_empty_state_percent": {"Au 5d": 50, "F 2p": 42, "the rest": 8}}, "structure": {"cell": {"a": 9.199, "c": 7.117}, "sites": [["Mg", "2a", 0, 0, 0], ["Mg", "2c", 0, 0.5, 0.25], ["Au", "8g", 0.1965, 0.2449, 0.6147], ["F", "8g", 0.0169, 0.1551, 0.6851], ["F", "8g", 0.0697, 0.7017, 0.3048], ["F", "8g", 0.08, 0.6009, 0.9567], ["F", "8g", 0.1177, 0.1728, 0.0367]], "relaxed_in": "r²SCAN", "starting_structure": "a guess, made by putting other elements into another crystal's structure, and relaxing or resizing it with learned potentials"}, "ground_state": {"method": "r²SCAN", "program": "our DFT code", "energy_above_hull_meV_per_atom": 66, "magnetic_order": "none"}, "notes_on_the_results": {"notes": ["The remaining notes are on the crystal's structure and ground state.", "The crystal lies 66 meV per atom above another structure of this formula, a measured one (COD 1510402) in space group P2_1/c."]}, "run_times": {"this_property": ["Our DFT code, r²SCAN single point with density of states (22 atoms, 5×5×5 k-mesh, 10×10×10 k-mesh for the density of states): 44 s on 16 vCPUs (AMD EPYC)."]}}